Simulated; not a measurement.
{"formula": "BiSc2TeO8", "space_group": "Cmmm", "property": "electric field gradients and quadrupole couplings", "method": {"name": "r²SCAN", "program": "dft", "known_error": "In our tests on 74 crystals, 83 quadrupole couplings of various elements lay typically 10% from the measured ones, and within 25% four times in five, though small ones can be far off."}, "notes": ["The gradients are for atoms at rest. Vzz is the tensor's principal value of largest size. A coupling is the size of eQVzz/h, for the isotope's tabulated quadrupole moment Q (Stone, IAEA, INDC(NDS)-0833, 2021, and for Bi arXiv:2503.19488). A site's number counts its element's sites in the structure's order. The gradients are calculated with harder PAW data than usual, which can change the gradients at elements other than Bi by about a tenth.", "Spin–orbit coupling is left out, which can move the gradients at and beside Bi and Te. In our tests it moved some heavy elements' by next to nothing, and Bi's in Bi₂Se₃ by over half.", "The remaining notes are on the crystal's structure and ground state.", "By the formula's charges, its Bi or Te has a partly filled s shell, so in the real crystal those ions may split into two valences and open a gap. In our tests BaBiO₃, SrBiO₃ and BiO₂ were metals with one Bi site, but had gaps in lower forms with two."], "caution": "Some of these results are doubtful; see the notes after them.", "structure": {"cell": {"a": 6.678, "b": 6.851, "c": 6.615}, "sites": [["Bi", "2a", 0, 0, 0], ["Sc", "4l", 0, 0.5, 0.2583], ["Te", "2d", 0, 0, 0.5], ["O", "4g", 0.3205, 0, 0], ["O", "4h", 0.2888, 0, 0.5], ["O", "8n", 0, 0.1912, 0.2842]], "relaxed_in": "r²SCAN", "starting_structure": "a calculated one from the Alexandria database"}, "values": {"sites": {"Bi": {"Vzz_1e21_V_per_m2": -41.4, "asymmetry": 0.92, "Vzz_axis": "along a (towards a neighbouring O)", "isotope": "209Bi", "quadrupole_coupling_size_MHz": 422, "highest_NQR_line_MHz": 65.3}, "Sc": {"Vzz_1e21_V_per_m2": -2.76, "asymmetry": 0.49, "isotope": "45Sc", "quadrupole_coupling_size_MHz": 14.7, "highest_NQR_line_MHz": 3.06}, "Te": {"Vzz_1e21_V_per_m2": 3.09, "asymmetry": 0.72}, "O1": {"Vzz_1e21_V_per_m2": 10.3, "asymmetry": 0.06, "isotope": "17O", "quadrupole_coupling_size_MHz": 6.4, "highest_NQR_line_MHz": 1.92}, "O2": {"Vzz_1e21_V_per_m2": 11.9, "asymmetry": 0.35, "isotope": "17O", "quadrupole_coupling_size_MHz": 7.35, "highest_NQR_line_MHz": 2.15}, "O3": {"Vzz_1e21_V_per_m2": 11.2, "asymmetry": 0.75, "isotope": "17O", "quadrupole_coupling_size_MHz": 6.95, "highest_NQR_line_MHz": 1.92}}}, "ground_state": {"method": "r²SCAN", "program": "dft", "energy_above_hull_meV_per_atom": 72, "magnetic_order": "none"}, "notes_on_the_results": {"notes": ["By Löwdin's projections, Bi's p orbital along the axis of Vzz holds 0.55 electrons, and the two across it 0.51 each on average. These counts move charge from anions to cations, so they compare only between sites with like neighbours, and to about 0.03 electron. In our tests an imbalance of under 0.2 electron followed the gradient poorly.", "At Sc, Te, O1, O2 and O3, a coarser mesh of k-points may change the gradient by up to a quarter, or by 0.04 × 10²¹ V/m² where it is small.", "Where the asymmetry is near 1, Vzz's sign and axis say little.", "The remaining notes are on the crystal's structure and ground state.", "The ground state's Fermi level lies about 0.8 eV below a gap of about 1.5 eV, with 1 hole between them for every 12 atoms."]}, "run_times": {"this_property": ["r²SCAN single point with electric field gradients (12 atoms, 1,200 k-points, 800 eV cutoff): 44 s on 16 vCPUs (Intel Xeon).", "r²SCAN single point with electric field gradients (12 atoms, 576 k-points, 800 eV cutoff): 88 s on 4 vCPUs (Intel Xeon).", "r²SCAN single point (12 atoms, 576 k-points): 40 s on 4 vCPUs (Intel Xeon).", "Together these used 20 vCPU-minutes."]}}